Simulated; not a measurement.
{"property": "core-level binding energies and their shifts (XPS)", "surface": "bare Co(0001)", "species": "What this step leaves on the surface.", "step": "Further dissociation, on bare Co(0001): first SiH₄ dissociates at its bond to H; and in this step the fragment gives H to the face", "equation": "SiH₃* → SiH₂* + H*", "notation": "A star marks what is bound to the surface.", "molecules": ["SiH₄, silane"], "structure_from": "r²SCAN+rVV10 in our DFT code relaxed it, after a search with a learned potential. In that functional the step's energy is -0.19 eV, where a negative one is downhill. That doesn't show that the step occurs, and the product may have lower forms.", "series": ["Core levels after a step on several surfaces: first SiH₄ dissociates at its bond to H; and in this step the fragment gives H to the face, changing the surface", "Core levels after a step on bare Co(0001): SiH₄ loses one H after another, the first as it arrives from the gas, changing the number of ligands already lost"], "slab": "The slab was cut from the bulk crystal, with 4 atomic layers. The lowest 2 are held at the bulk's places. Here its cell has 64 Co, Si and 4 H in all, on 0.84 nm², which makes 1.19 of the added species per nm².", "definition": "A binding energy is the energy that takes one electron out of that atom's core shell, with the other electrons relaxed and the nuclei held, as in the main line of an X-ray photoelectron spectrum (XPS). It counts from the Fermi level. For a shift from a gas, the clean face's work function is added. A shift is this line less the other, so that a positive one is a higher binding energy. Its initial-state part is the change in the depth of the shell's Kohn–Sham level without a hole, and its final-state part is the rest, which is negative where the hole is better screened. Satellites, multiplets and vibrations are left out.", "method": "Plane-wave PAW DFT in VASP 6.6.1, in r²SCAN, RPBE and PBEsol, all on that one structure, with a cutoff of 450 eV, real-space projectors, Gaussian smearing of 0.15 eV, a shifted 3×3 mesh, and the Coulomb kernel cut off across the vacuum. The PAW files are Co, Si_GW and H. Each energy is the difference of two self-consistent total energies, with and without the hole (ΔSCF). The hole is spherical and has no spin, and the rest of the core is frozen. The runs are spin-polarised, with a free moment. The electron goes to the Fermi level. Our own classical correction, for a charge and its mirror image with the calculated dipole, takes out the repulsion of the hole's periodic images. Charges are Bader's, from critic2, and count the hole's own. They're only a rough guide to a shift, since a hole makes its atom's basin swell, and the border between two atoms of one element moves easily. So a species' gain of Bader electrons overstates what the hole draws from the slab, most of all where its atom is bonded to the surface. A bond here is a distance within about 0.4 Å of the sum of two covalent radii. For H that is 0.3 Å, but one of the species' that bridges to the surface stays bonded until it's about a fifth further off than in the free molecule.", "scale": "The calculation gives only differences, so each functional is made to match one measured line of each element, which no shift depends on: Si 2p3/2 at 107.1 eV in SiH4 gas (our estimate from the 107.3 eV that Ozaki et al., 2016 give for Si 2p, which we take for the doublet's centre); Co 2p3/2 at 778.06 eV from the Fermi level in CoTe₂ (as given by Shelke et al., 2025).", "known_errors": "Our lab check was on faces of metals, clean and with atoms or small molecules. r²SCAN missed 19 measured shifts of the substrate's own top atoms by 0.07 eV on average, or 20% of their mean size (RPBE by 0.06 eV and PBEsol by 0.06 eV), and by 0.1 at most, and had the right sign in 15 of the 15 of 0.2 eV or more. It missed 34 binding energies by 0.20 eV on average, or 0.05% (RPBE by 0.26 eV and PBEsol by 0.27 eV), and by 0.7 at most. In a change of those from one species or surface to another it missed by 0.29 eV, or 23% of the changes' mean size. That met our own marks. It had no case like this one, with such a species on this sort of substrate, so these values' errors may be larger. The scale of Co is set in a metallic crystal, and carries over to other materials less well. On such scales r²SCAN's binding energies of gases were off from measurements by -0.1 to +0.1 eV for Sn, -1.2 to -0.3 eV for Ti, -1.1 to -0.3 eV for Cr, +0.3 to +0.4 eV for Fe and +0.2 to +0.9 eV for Co (at most 0.3%), and no other element was tested. A distance between such a line and another element's has that error too, and shifts between like compounds should be surer. On the molecules by which we chose the PAW files, r²SCAN's shifts differed on average from those of all-electron PySCF, whose whole core relaxes, by 0.18 eV for Si (7%; 6 molecules; 0.11 eV in the final-state part alone) and 0.04 eV for Co (5%; 2 molecules; 0.17 eV in the final-state part alone). In tests on Al, Cu or Ru, a line moved by 0.02 eV on average and 0.07 at most with the holes twice as far apart, at the same coverage (6 holes, in PBEsol); by 0.01 eV on average and 0.02 at most with a finer k-mesh (6 holes, in PBEsol); by 0.04 eV on average and 0.14 at most with a cutoff of 600 eV and exact projectors (6 holes, in r²SCAN). At the top of a tall species the holes' distance moved one by 0.11 eV. No thicker slab of a metal was tested. No shift of a surface species from a free molecule was checked against measurements, and such a one also has the error of the face's vacuum level. The lines are for this coverage, and include the field of the species in the other cells. In three PBEsol tests outside metals, a quarter of the coverage moved a line by 0.14 to 0.37 eV, or 14 to 27% of the species' change to the vacuum level. A line also depends on its structure: bonds 0.02 Å shorter moved one molecule's Hf 4f by 0.22 eV.", "substrate": {"about": "Its own lines are of a hole in a supercell of 36 atoms of the bulk crystal, at the slab's calculated lattice. The scales' crystals have lattices of their own, so even a pure metal's line can differ a little from the one that sets its scale.", "binding_energy_eV": {"Co 2p3/2": {"r²SCAN": 778.42, "RPBE": 778.29, "PBEsol": 778.35}}, "clean_face's_work_function_eV": {"r²SCAN": 5.01, "RPBE": 4.78, "PBEsol": 5.1}, "work_function_with_the_species_in_r²SCAN_eV": 4.59}, "lines": [{"line": "Si 2p3/2", "atom": "Si1", "which_is": "Si in SiH2, bonded to 2 H, and to 3 Co of the surface", "atoms_like_it_with_itself": 1, "bond_lengths_ang": {"H": [1.49, 1.72], "surface Co": [2.2, 2.25, 2.25]}, "height_over_the_clean_face's_outermost_heavy_atom_ang": 1.8, "binding_energy_eV": {"r²SCAN": 99.27, "RPBE": 99.36, "PBEsol": 99.45}, "shifts": [{"from": "free SiH4's Si bonded to 4 H", "eV": {"r²SCAN": -2.82, "RPBE": -2.96, "PBEsol": -2.55}, "initial-state_part_in_r²SCAN_eV": 1.31, "final-state_part_in_r²SCAN_eV": -4.13}], "in_r²SCAN": {"bader_charge_without_and_with_the_hole_e": [1.31, 0.22], "species'_gain_of_bader_electrons_with_the_hole": 1.47, "correction_for_the_hole's_images_already_included_eV": -0.01}}, {"line": "Co 2p3/2", "atom": "Co2", "which_is": "surface Co bonded to H and 9 Co, and to Si of the species", "atoms_like_it_with_itself": 3, "bond_lengths_ang": {"H": [1.68], "Co": "2.44 to 2.56", "species Si": [2.25]}, "height_over_the_clean_face's_outermost_heavy_atom_ang": 0.1, "doubt": "The atom has a moment, so its measured line is split by the hole's spin, and this is only about the mean of those parts.", "binding_energy_eV": {"r²SCAN": 778.43, "RPBE": 778.25, "PBEsol": 778.27}, "shifts": [{"from": "the substrate's own line", "eV": {"r²SCAN": 0.01, "RPBE": -0.05, "PBEsol": -0.08}, "initial-state_part_in_r²SCAN_eV": -0.07, "final-state_part_in_r²SCAN_eV": 0.08}], "in_r²SCAN": {"bader_charge_without_and_with_the_hole_e": [-0.1, -0.16], "moment_without_and_with_the_hole_muB": [1.48, 0.21], "correction_for_the_hole's_images_already_included_eV": 0.0}}, {"line": "Co 2p3/2", "atom": "Co3", "which_is": "surface Co bonded to H and 9 Co", "atoms_like_it_with_itself": 4, "bond_lengths_ang": {"H": [1.78], "Co": "2.41 to 2.48"}, "height_over_the_clean_face's_outermost_heavy_atom_ang": 0.0, "doubt": "The atom has a moment, so its measured line is split by the hole's spin, and this is only about the mean of those parts.", "binding_energy_eV": {"r²SCAN": 778.39, "RPBE": 778.16, "PBEsol": 778.19}, "shifts": [{"from": "the substrate's own line", "eV": {"r²SCAN": -0.03, "RPBE": -0.13, "PBEsol": -0.16}, "initial-state_part_in_r²SCAN_eV": -0.04, "final-state_part_in_r²SCAN_eV": 0.01}], "in_r²SCAN": {"bader_charge_without_and_with_the_hole_e": [0.07, -0.06], "moment_without_and_with_the_hole_muB": [1.84, 0.48], "correction_for_the_hole's_images_already_included_eV": 0.0}}], "agreement_of_the_functionals": {"shifts_whose_sign_they_agree_on": 1, "shifts_whose_sign_they_disagree_on": 0, "other_shifts_within_0.1_eV_of_zero_in_one_or_more": 2, "their_mean_span": "0.21 eV, or 22% of the shifts' mean size"}, "clean_face's_top_atoms'_binding_energies_in_r²SCAN_eV": ["Co bonded to 9 Co, 0.0 Å deep: 778.28", "Co bonded to 12 Co, 1.9 Å deep: 778.47"], "structure": {"about": "In Å, with z along the outward normal. The atoms with lines are numbered, and the rest of the species and the slab's nearest atoms follow.", "cell_ang": [[9.853, 0.0, 0.0], [-4.927, 8.533, 0.0], [0.0, 0.0, 20.0]], "atoms": ["Si1 0.00 0.00 0.00", "Co2 0.10 -1.50 -1.67", "Co3 3.79 0.65 -1.76", "H -1.49 0.86 -0.12", "H 0.06 -0.03 1.48", "Co -1.21 0.70 -1.69", "H 0.09 -2.89 -0.71", "H 2.55 1.37 -0.71", "Co 1.35 0.66 -1.67", "Co 3.78 -0.76 -3.71", "Co 5.01 1.38 -3.71", "Co 2.55 1.37 -3.71", "Co 6.23 0.65 -1.80", "Co 1.33 -3.61 -1.76", "Co 1.31 -0.76 -3.68", "Co -1.13 -0.76 -3.67", "Co 2.56 -1.48 -1.77", "Co 5.01 -1.48 -1.80", "Co 5.02 2.79 -1.79", "Co -1.15 -3.61 -1.75", "Co 0.09 -2.89 -3.71", "Co 2.56 2.80 -1.75", "Co -2.39 -1.48 -1.77", "Co -2.38 2.81 -1.80", "Co 0.09 2.81 -1.77", "Co 3.78 3.51 -3.70", "Co 6.25 -0.76 -3.71", "Co 2.55 -2.89 -3.71", "Co 0.09 1.35 -3.67"]}, "run_times": ["the ground state of a slab in VASP, in PBEsol and then RPBE and then r²SCAN (69 atoms): 4,378 s on 16 vCPUs (AMD EPYC).", "a core hole of a slab in VASP, in PBEsol and then RPBE and then r²SCAN, 3 runs (69 atoms): 3,803 to 10,149 s each on 16 vCPUs (AMD EPYC, Intel Xeon)."]}